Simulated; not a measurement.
{"formula": "YbZn13", "space_group": "Fm-3c", "property": "electric field gradients and quadrupole couplings", "method": {"name": "r²SCAN", "program": "dft", "known_error": "In our tests on 74 crystals, 83 quadrupole couplings of various elements lay typically 10% from the measured ones, and within 25% four times in five, though small ones can be far off."}, "notes": ["The gradients are for atoms at rest. Vzz is the tensor's principal value of largest size. A coupling is the size of eQVzz/h, for the isotope's tabulated quadrupole moment Q (Stone, IAEA, INDC(NDS)-0833, 2021). A site's number counts its element's sites in the structure's order.", "Spin–orbit coupling is left out, which can move the gradients at and beside Yb. In our tests it moved some heavy elements' by next to nothing, and Bi's in Bi₂Se₃ by over half.", "The remaining notes are on the crystal's structure and ground state.", "r²SCAN binds trivalent Yb too weakly, by about 0.6 eV for each Yb atom beyond its usual error, and divalent YbCl₂ by 0.4, in our tests against measurement. It also puts Yb's filled 4f levels too high, which narrows the gap of a compound of divalent Yb or closes it."], "values": {"sites": {"Yb": {"Vzz_1e21_V_per_m2": 0.0}, "Zn1": {"Vzz_1e21_V_per_m2": 0.0}, "Zn2": {"Vzz_1e21_V_per_m2": -1.93, "asymmetry": 0.44, "Vzz_axis": "at 29° to its shortest bond (to Zn)", "isotope": "67Zn", "quadrupole_coupling_size_MHz": 5.68, "highest_NQR_line_MHz": 1.65}}}, "structure": {"cell": {"a": 11.991}, "sites": [["Yb", "8a", 0.25, 0.25, 0.25], ["Zn", "8b", 0, 0, 0], ["Zn", "96i", 0, 0.1205, 0.1797]], "relaxed_in": "r²SCAN", "starting_structure": "a calculated one from the Materials Project"}, "ground_state": {"method": "r²SCAN", "program": "dft", "energy_above_hull_meV_per_atom": 0, "magnetic_order": "none"}, "run_times": {"this_property": ["r²SCAN single point with electric field gradients (28 atoms, 6×6×6 k-mesh): 19 s on 16 vCPUs (AMD EPYC).", "r²SCAN single point with electric field gradients (28 atoms, 5×5×5 k-mesh): 40 s on 4 vCPUs (AMD EPYC).", "Together these used 7.7 vCPU-minutes."]}}